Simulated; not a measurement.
{"formula": "Ba5Ta4O15", "space_group": "P-3m1", "property": "large polarons", "method": {"name": "r²SCAN, by Fröhlich's model and Feynman's solution of it, from the band masses, the Born charges and the vibrations at Γ", "program": "dft", "known_error": "In our tests on six simple semiconductors and halides, the electrons' coupling lay within 20% of the value that follows from measurements in five (listed by Devreese, arXiv:cond-mat/0004497) and was half of it in CuCl (whose measured phonon we took from memory), and holes, edges of d or f bands and compounds of Pb, Bi or Po weren't tested."}, "notes": ["Spin–orbit coupling is left out. Where an edge is made of the levels of Ta, other than s levels, it can change that carrier's mass severalfold, and the other values change with the mass.", "Masses are in electron masses, at the polar phonons' energy from each band edge, and α is the Fröhlich coupling. The model leaves out short-range forces, which can trap a carrier whatever its α.", "The remaining notes are on the crystal's structure and ground state.", "In a wide-gap oxide of Ti, V, Nb, Ta, Mo or W, the gap in r²SCAN is typically 0 to 15% below the measured edge of absorption, by our tests.", "With spin–orbit coupling a gap in r²SCAN is usually too narrow, so it needn't be nearer the real one than the gap without."], "structure": {"cell": {"a": 5.8, "c": 11.849}, "sites": [["Ba", "1a", 0, 0, 0], ["Ba", "2d", "1/3", "2/3", 0.2114], ["Ba", "2d", "1/3", "2/3", 0.5679], ["Ta", "2c", 0, 0, 0.3137], ["Ta", "2d", "1/3", "2/3", 0.8962], ["O", "3e", 0.5, 0, 0], ["O", "6i", 0.1633, 0.8367, 0.3859], ["O", "6i", 0.1689, 0.8311, 0.8093]], "relaxed_in": "r²SCAN", "starting_structure": "a measured one from the Crystallography Open Database"}, "values": {"electron_frohlich_coupling": 3.57, "electron_polaron_binding_meV": 231, "electron_polaron_mass_m_e": 3.8, "hole_frohlich_coupling": 4.87, "hole_polaron_binding_meV": 323, "hole_polaron_mass_m_e": null, "mean_longitudinal_polar_phonon_meV": 62}, "ground_state": {"method": "r²SCAN", "program": "dft", "energy_above_hull_meV_per_atom": 0, "magnetic_order": "none"}, "notes_on_the_results": {"notes": ["ε∞ is 4.39 and ε₀ is 38.9, and 1/ε∞ − 1/ε₀, as a mean over directions, is 0.200. The longitudinal polar modes that screen most lie between 36 and 95 meV.", "Electrons, at Γ: the conductivity mass is 1.3, and α uses ⟨√m⟩² = 1.4. Summed over the polar modes, α is 3.57, and with a mean phonon of 62 meV the length √(ħ/2mω) is 6.8 Å. The polaron is bound by 231 meV, and its mass is 3.8. With the band's anisotropy, the coupling adds to the polaron's mass, to first order, as α = 4.46 would in a round band. By direction and band, the masses run from about 0.74 to 11 or more, so one mass stands for them only roughly. The band is no ellipsoid, and by a rough estimate its warping could change the polaron's mass by a tenth to a fifth. At A the conduction bands are within 0.03 eV of this edge, which a parabola with that conductivity mass wouldn't be, so the electrons' values are rough.", "Holes, at A: the conductivity mass is 3.3, and α uses ⟨√m⟩² = 2.5. Summed over the polar modes, α is 4.87, and with a mean phonon of 62 meV the length √(ħ/2mω) is 5.0 Å. The polaron is bound by 323 meV, and its mass is 15. With the band's anisotropy, the coupling adds to the polaron's mass, to first order, as α = 5.73 would in a round band. By direction and band, the masses run from about 1.3 to 5.7 or more, so one mass stands for them only roughly. The polaron's mass counts as no value, since at so strong a coupling it rises steeply with any error in α, and the carrier may trap itself.", "Each band within 0.12 eV of an edge is calculated out to 0.4 Å⁻¹ from it, and interpolated smoothly between the calculated directions. The conductivity mass is from the carriers' mean squared speed in those bands, by Boltzmann's weights. Their kT is set to two fifths of the phonons' energy, so that a parabolic band's current would be carried at that energy.", "For the coupling and the range of masses, a band is taken as a parabola in each direction, which understates α and the polaron's mass where it flattens further out. Where it doesn't reach the phonons' energy, the parabola is fitted where it comes nearest to that, and is rough. In the coupling, a split-off band counts by its Boltzmann factor at 300 K, or is left out if it's over 0.04 eV away and flat in some direction. A polaron's mass is the conductivity mass times the factor that Feynman's whole solution gives for the ellipsoid that best fits its band."]}, "run_times": {"this_property": ["r²SCAN DFPT Γ-point phonons, permittivity and Born charges with their ground state (24 atoms, 36 k-points, 48-point k-mesh for the field's response in a reduced basis): 24 min on 16 vCPUs (Intel Xeon).", "r²SCAN single point with band energies, 2 runs (24 atoms, 36 k-points, bands at 56 k-points): 8 s each on 16 vCPUs (AMD EPYC).", "r²SCAN single point with band energies (24 atoms, 36 k-points, bands at 169 k-points): 3.5 min on 4 vCPUs (Intel Xeon).", "Together these used 6.6 vCPU-hours."]}}